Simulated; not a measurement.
{"film": "amorphous In–Ga oxide (In:Ga = 2:1)", "defect": "an oxygen vacancy", "series": "Oxygen vacancies in amorphous In–Ga oxide (In:Ga = 2:1), from site to site", "method": "Plane-wave PAW DFT in our DFT code, at the one k-point (¼, ¼, ¼) and at the film's own fixed lattice. r²SCAN found the structures, with the middle of a smooth cutoff at 330 eV in the searches and then at 540 eV. HSE06, DD-PBE0 and HISS are single points at those structures, at 510 eV. DD-PBE0 has 1/ε∞ = 0.259 of exact exchange, by the film's calculated ε∞, and HISS is a double range-separated hybrid. An even number of electrons was relaxed without spin, and then tested for a lower magnetic state in r²SCAN, but in the hybrids only at saddles with a narrow gap. \"HSE06, relaxed\" is no single point, but has each structure converged again in HSE06. At each charge DFT relaxed starting structures about the site, and for a full shell that stayed there a learned potential proposed more. The lowest form at the site was taken, which needn't be the lowest in the cell. Where hops were searched, it then settled, step by step, into any lower minimum that it reaches with its electrons kept, either over less than 0.2 eV or, if that minimum is no hop away, by a way no higher than its lowest hop. Values are for the settled form unless they say otherwise. A vacancy lies at that O site of the perfect film which is left over when all O are matched to those by the least movement, so it can move while trapped electrons stay on some of the same metals. An ionised one often settles at another site, and its main level then includes that move. Annealing, which wasn't done, would let an ionised one find lower sites and the glass close up further about it, and so raise its levels. A formation energy has the Fermi level at the conduction edge, counts O from ½O₂ and H from ½H₂ at rest, and has Kumagai and Oba's correction for a charge's images. A level (q/q′) is the Fermi level at which those charges tie. Levels are counted from the same method's conduction edge in the perfect cell, with its atoms at rest, so a negative one is in the gap and a positive one in the band. That edge is at Γ, from a 2×2×2 mesh. Electrons that spread over more than a quarter of the atoms are the band's, and give no value. Atoms' shares and charges, lengths and harmonic wavenumbers are r²SCAN's. A free energy adds the ideal gas and three modes for each atom that comes or goes, and no other change in the film's vibrations or edges. To see whether the glass itself had relaxed, each full shell's form was undone, with any missing O put back in the best of up to 25 holes. A form one hop away wasn't, and may include such a gain. It's the end of one of the lowest few hops, and others may end lower. In, Ga and Zn count as bonded to O within 2.65, 2.35 and 2.5 Å, and to H within 2.45, 2.2 and 2.25. A bond to O is broken or made if it passes that by 0.15 Å on both sides. Coordinates are in Å from the O, the vacant site, the H or the middle of two H.", "film's_making": "The film is modelled by 8 cubic, periodic and stoichiometric cells of 180 atoms, with no surface and no hydrogen of their own. A learned potential cooled each from a melt, at 10 K/ps from 1,900 to 700 K, at no pressure. r²SCAN relaxed the cells to zero pressure, though a cube keeps a shear stress of about 1 GPa, and aged them: it put a vacancy (neutral, and +2) or a proton at each O, or a hydride beside each metal atom, relaxed, undid that and relaxed again, and kept any form that was over 0.04 eV lower with no O–O or metal–metal bond. A wider search can still find lower ones. A sputtered or ALD film isn't made so, and its structure may differ.", "known_errors": "At 34 sites r²SCAN's search was repeated with twice the effort and another seed. Of their 60 forms, 49 kept their energy within 0.05 eV. Seven came out lower, by up to 0.4 eV (about 30% of r²SCAN's gap), and four higher, by up to 0.75. Forms in five compositions were relaxed again in cells eight times as large, in r²SCAN at the lower cutoff and with no new search. Some bare vacancies then gave their electrons to the band, and fell by 0.4 to 1.5 eV (30% of r²SCAN's gap or more), so the small cell can hold forms that a film wouldn't. They were all three neutral ones whose filled level lay within 0.3 eV of the conduction edge, three of 13 from there to 0.7, and seven of nine at +1 within 0.6, but none of 13 deeper forms. With electrons kept at the defect, 39 levels moved by 0.05 eV (root mean square; 4% of that gap), and 81 formation energies by 0.06, but 20 others, in which more than five atoms move over 0.5 Å, by 0.18 (15%). At the same structures, 16 r²SCAN levels differed in VASP by 0.04 eV, and 40 formation energies by 0.07 (root mean squares; 3 and 5% of the gap). From each method's conduction edge, 29 levels lay on average 0.57 eV higher in r²SCAN than in the RPA with G₀W₀'s edge, and 0.40 higher in HSE06 (19 and 14% of G₀W₀'s gap). DD-PBE0's and HISS's differed from the RPA's by 2 and 5% of it (root mean squares), though their gaps are 17% wider. Where the ionised vacancy barely stays at its site, how far it settles depends on the search. ", "lab_check": "We found no measured thermodynamic level or formation energy of this defect in an amorphous film, so those and their trends with composition are unchecked. In crystalline ZnO, each method makes the vacancy deep, with no stable +1 charge, as is observed. Its filled level's depth there was 32% (1.0 eV) less than its absorption peak's energy in HSE06, which misses our bar of 0.8 eV, and 9 to 11% less in DD-PBE0 and HISS. With no bar set, 53 neutral vacancies' filled levels in amorphous InGaZnO₄ were compared with the mean optical depths of states in two sorts of transistor, which were put down to vacancies only by comparison with DFT. On average HSE06's were 17 and 31% too shallow, DD-PBE0's 36 and 13% too deep, and HISS's within 15%. HSE06's gap of amorphous InGaZnO₄ is 21% under measured ones, and DD-PBE0's and HISS's are 8 to 9% over.", "cell": {"atoms": "In48 Ga24 O108", "side_Å": 13.25, "film's_density_g/cm³": 6.44}, "site": "cell 1, site 159 (In2Ga), an O that was chosen at random, apart from its cell's others", "that_O_in_the_perfect_film": {"its_metals_(and_how_many_O_each_has)": "Ga at 1.85 Å (4 O), In at 2.02 Å (5 O), In at 2.10 Å (6 O)", "Bader_charge_e": -1.31, "electron's_potential_energy_over_the_mean_at_O_eV": 0.05, "atoms_within_3.5_Å_xyz": "O 0.00 0.00 0.00; Ga -0.37 1.71 -0.59; In 1.44 -0.23 1.40; In -1.02 -1.80 -0.38; O 0.77 1.78 -2.05; O -0.09 2.82 0.84; O -2.17 1.85 -0.92; O 3.01 0.06 -0.20; O -0.66 -2.37 1.76; O -1.53 -1.27 -2.38; O -2.26 0.92 1.92; O -2.98 -0.96 0.01; O 0.73 -3.01 -0.49; Ga 2.47 1.12 -1.64; O 0.47 -0.31 3.30; In -1.58 -0.70 2.90; Ga -3.29 0.92 0.35"}, "cell's_gap_eV": {"r²SCAN": 1.44, "HSE06": 2.44, "DD-PBE0": 3.22, "HISS": 3.4, "HSE06, relaxed": 2.55}, "calculated_static_permittivity_in_the_correction": 14.8, "charges": [{"charge": "+2", "starting_structures": "30, of which 17 went to another place or bonding", "has_settled_at_another_O_site": {"its_metals_(and_how_many_O_each_has)": "Ga at 1.94 Å (5 O), In at 2.07 Å (5 O), In at 2.18 Å (7 O), In at 2.51 Å (6 O)", "Bader_charge_e": -1.3, "electron's_potential_energy_over_the_mean_at_O_eV": 0.11}, "from_the_chosen_site_Å": 6.59, "film's_change": {"furthest_move": "O by 3.53 Å", "move_over_0.5_Å": "5 O", "bonds_broken": "4 In–O and 2 Ga–O", "bonds_made": "3 In–O and 2 Ga–O"}, "atoms_within_3.5_Å_xyz": "O 1.13 -0.47 1.17; O -1.11 1.27 -0.52; In -0.72 1.27 1.52; Ga 0.65 -2.01 0.19; O -1.04 -2.05 -0.50; In -1.73 -0.28 -1.62; In 2.33 1.25 0.60; O -0.12 -0.26 -2.99; O 1.29 2.69 -0.61; O 1.85 -2.11 -1.20; Ga -0.47 2.92 -1.08; O 1.08 1.90 2.29; O -2.21 0.33 2.50; Ga 1.11 -1.59 -2.84", "formation_energy_eV": {"r²SCAN": 2.05, "HSE06": 2.09, "DD-PBE0": 2.78, "HISS": 3.02, "HSE06, relaxed": 2.17}, "of_which_the_images'_correction_in_r²SCAN_eV": 0.39, "formation_energy_at_the_chosen_site,_before_it_settles_eV": {"r²SCAN": 3.46, "HSE06": 3.75, "DD-PBE0": 4.47, "HISS": 5.06, "HSE06, relaxed": 3.86}}, {"charge": "+1", "starting_structures": "5, of which 4 gave electrons to the conduction band", "trapped_electrons": {"of_the_highest_filled_level": "In with 4 O has 31% (and gains 0.45 e), In with 5 O has 10% (and gains 0.19 e)", "closest_of_those_metals": "In–In at 3.27 Å, against 3.42 in the perfect film"}, "film's_change": {"furthest_move": "Ga by 0.80 Å", "move_over_0.5_Å": "1 Ga and 1 O", "bonds_made": "1 Ga–O"}, "trapped_electrons'_Kohn–Sham_level_eV": {"r²SCAN": -0.61, "HSE06": -1.11, "DD-PBE0": -1.83, "HISS": -1.69, "HSE06, relaxed": -1.13}, "formation_energy_eV": {"r²SCAN": 3.53, "HSE06": 3.66, "DD-PBE0": 4.04, "HISS": 4.61, "HSE06, relaxed": 3.72}, "of_which_the_images'_correction_in_r²SCAN_eV": 0.1}, {"charge": "0", "starting_structures": "31, of which 1 gave electrons to the conduction band", "trapped_electrons": {"of_the_highest_filled_level": "In with 4 O has 23% (and gains 0.64 e), In with 5 O has 14% (and gains 0.40 e)", "closest_of_those_metals": "In–In at 2.84 Å, against 3.42 in the perfect film"}, "film's_change": {"furthest_move": "O by 0.95 Å", "move_over_0.5_Å": "2 O, 1 In and 1 Ga", "bonds_broken": "1 In–O and 1 Ga–O", "bonds_made": "1 In–O and 1 Ga–O"}, "atoms_within_3.5_Å_xyz": "In 1.22 -0.18 1.17; In -0.76 -1.52 -0.35; O 0.61 0.97 -1.63; Ga -0.32 2.36 -0.95; O -0.09 2.81 0.82; O -2.13 1.91 -0.95; O -2.21 0.86 1.88; O -2.87 -1.01 -0.05; O -1.42 -1.32 -2.36; Ga 2.41 1.08 -1.63; O 3.12 0.09 -0.20; O -0.66 -2.47 1.81; O 0.77 -3.01 -0.50; Ga -3.17 0.87 0.29; O 0.46 -0.40 3.34; In -1.56 -0.78 2.91; O 2.27 1.42 2.12", "trapped_electrons'_Kohn–Sham_level_eV": {"r²SCAN": -0.2, "HSE06": -0.64, "DD-PBE0": -1.33, "HISS": -1.05, "HSE06, relaxed": -0.97}, "formation_energy_eV": {"r²SCAN": 3.18, "HSE06": 3.06, "DD-PBE0": 3.11, "HISS": 3.66, "HSE06, relaxed": 3.05}}], "level_(+2/0)_from_the_conduction_edge_eV": {"r²SCAN": 0.56, "HSE06": 0.49, "DD-PBE0": 0.17, "HISS": 0.32, "HSE06, relaxed": 0.44}, "stable_charge_at_the_conduction_edge,_before_any_hop": {"r²SCAN": "+2", "HSE06": "+2", "DD-PBE0": "+2", "HISS": "+2", "HSE06, relaxed": "+2"}, "those_methods_agree_on_it": true, "levels_with_every_charge_at_the_chosen_site_eV": {"(+2/0)": {"r²SCAN": -0.14, "HSE06": -0.34, "DD-PBE0": -0.68, "HISS": -0.7, "HSE06, relaxed": -0.41}, "(+2/+1)": {"r²SCAN": 0.07, "HSE06": -0.09, "DD-PBE0": -0.42, "HISS": -0.45, "HSE06, relaxed": -0.13}, "(+1/0)": {"r²SCAN": -0.35, "HSE06": -0.6, "DD-PBE0": -0.93, "HISS": -0.95, "HSE06, relaxed": -0.68}}, "correlation_energy_U_there,_the_second_electron's_level_less_the_first's_eV": {"r²SCAN": -0.41, "HSE06": -0.51, "DD-PBE0": -0.51, "HISS": -0.5, "HSE06, relaxed": -0.54}, "notes": ["At charge 0, in r²SCAN, the highest filled level lies over the conduction edge or within 0.3 eV of it, so in a larger cell the band may take its electrons.", "At charge 0, r²SCAN's search found a way under 0.2 eV high on which it gives electrons to the conduction band."], "note_on_the_runs": "A run of rough relaxations has up to four, with the time of all and the steps of the longest.", "run_times": ["rough r²SCAN relaxations of a search, in our DFT code, 35 runs (179 to 180 atoms): 50 to 920 s each on 8 vCPUs (AMD EPYC).", "relaxations with a learned potential, and not DFT, 2 runs (179 atoms): 7 s each on one shared H100.", "r²SCAN relaxation and single point, in our DFT code, 4 runs (179 atoms): 173 to 463 s each on 8 vCPUs (AMD EPYC, Intel Xeon).", "single points in HSE06, DD-PBE0, HISS, with the search for lower states, in our DFT code, 4 runs (179 to 180 atoms): 38 to 48 s each on one H200.", "HSE06 relaxation and single point, in our DFT code, 4 runs (179 to 180 atoms): 21 to 28 s each on one H200.", "rough r²SCAN relaxations of a search, in our DFT code, 2 runs (179 atoms): 199 to 458 s each on 4 vCPUs (AMD EPYC).", "single points in HSE06, DD-PBE0, HISS, with the search for lower states, in our DFT code (179 atoms): 117 s on one H100.", "HSE06 relaxation and single point, in our DFT code (179 atoms): 55 s on one H100.", "the molecule O₂ in each method, in our DFT code (2 atoms): 82 s on one H200.", "r²SCAN force constants by finite differences, in our DFT code (180 atoms): 228 s on 8 vCPUs (AMD EPYC).", "rough r²SCAN relaxations of a search, in our DFT code (180 atoms): 18 s on one H200.", "r²SCAN relaxation and single point, in our DFT code (180 atoms): 16 s on one H200.", "single points in r²SCAN, HSE06, DD-PBE0, HISS, with the search for lower states, in our DFT code (180 atoms): 141 s on one H200.", "single points in HSE06, with the search for lower states, in our DFT code (180 atoms): 38 s on one H200."]}